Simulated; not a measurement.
{"formula": "AlPO4", "space_group": "P2_1", "property": "large polarons", "method": {"name": "r²SCAN, by Fröhlich's model and Feynman's solution of it, from the band masses, the Born charges and the vibrations at Γ", "program": "dft", "known_error": "In our tests on six simple semiconductors and halides, the electrons' coupling lay within 20% of the value that follows from measurements in five (listed by Devreese, arXiv:cond-mat/0004497) and was half of it in CuCl (whose measured phonon we took from memory), and holes, edges of d or f bands and compounds of Pb, Bi or Po weren't tested."}, "notes": ["Masses are in electron masses, at the polar phonons' energy from each band edge, and α is the Fröhlich coupling. The model leaves out short-range forces, which can trap a carrier whatever its α.", "Here k is in the reciprocal vectors of the cell that is given.", "The remaining notes are on the crystal's structure and ground state.", "A real form can lie above another if it is made at high pressure or temperature. DFT can also misrank two forms, as r²SCAN puts rutile above anatase, and hcp Co above bcc.", "The gap in r²SCAN is typically 20 to 30% too narrow, by our tests."], "caution": "Some of these results are doubtful; see the notes after them.", "values": {"electron_frohlich_coupling": 2.13, "electron_polaron_binding_meV": 192, "electron_polaron_mass_m_e": 0.86, "hole_frohlich_coupling": 5.99, "hole_polaron_binding_meV": null, "hole_polaron_mass_m_e": null, "mean_longitudinal_polar_phonon_meV": 88}, "structure": {"cell": {"a": 5.091, "b": 8.316, "c": 4.984, "beta": 119.2}, "sites": [["Al", "2a", 0.1709, 0, 0.4251], ["P", "2a", 0.1738, 0.3741, 0.247], ["O", "2a", -0.0557, 0.3855, 0.9057], ["O", "2a", 0.0805, 0.482, 0.4346], ["O", "2a", 0.1923, 0.2005, 0.3494], ["O", "2a", 0.52, 0.9296, 0.7043]], "relaxed_in": "r²SCAN", "starting_structure": "a measured one from the Crystallography Open Database"}, "ground_state": {"method": "r²SCAN", "program": "dft", "energy_above_hull_meV_per_atom": 10, "magnetic_order": "none"}, "notes_on_the_results": {"notes": ["ε∞ is 2.09 and ε₀ is 3.80, and 1/ε∞ − 1/ε₀, as a mean over directions, is 0.214. The longitudinal polar modes that screen most lie between 55 and 158 meV.", "Electrons, at Γ: the conductivity mass is 0.57, and α uses ⟨√m⟩² = 0.57. Summed over the polar modes, α is 2.13, and with a mean phonon of 88 meV the length √(ħ/2mω) is 8.7 Å. The polaron is bound by 192 meV, and its mass is 0.86.", "Holes, at the zone-boundary point k = (0.5, 0, 0): the conductivity mass is 3.2, and α uses ⟨√m⟩² = 4.4. Summed over the polar modes, α is 5.99, and with a mean phonon of 87 meV the length √(ħ/2mω) is 3.1 Å. The polaron is bound by 582 meV, and its mass is 140. With the band's anisotropy, the coupling is taken to add to the polaron's mass as α = 8.46 would in a round band. By direction and band, the masses run from about 1.5 to 63 or more, so one mass stands for them only roughly. The polaron's binding and mass count as no value, since so strongly coupled a carrier may well trap itself and hop, which a large polaron's model doesn't describe. At Γ the valence bands are within 0.02 eV of this edge, which a parabola with that conductivity mass wouldn't be, so the holes' values are rough.", "The remaining notes are on the crystal's structure and ground state.", "The crystal's relaxation moved far from the starting structure.", "The crystal lies 10 meV per atom above another structure of this formula, a measured one (COD 9010367) in space group P3_121."]}, "run_times": {"this_property": ["r²SCAN DFPT Γ-point phonons, permittivity and Born charges with their ground state (12 atoms, 48 k-points, further k-points of its own for the field's response): 20 s on 16 vCPUs (AMD EPYC).", "r²SCAN single point with band energies, 2 runs (12 atoms, 48 k-points, bands at 105 k-points): 8 to 10 s each on 16 vCPUs (AMD EPYC).", "Together these used 10 vCPU-minutes."]}}